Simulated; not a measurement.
{"property": "formation energy and charge levels of a defect in a 2D semiconductor or insulator", "host": "monolayer SnSe₂ (1T)", "formula": "SnSe2", "defect": "an adatom of Ru", "symbol": "Ru_ad", "series": ["Adatoms on monolayer SnSe₂, with what is put in changing", "Monolayers with Ru as an adatom, with the host changing"], "method": "Plane-wave PAW DFT in our DFT code, on a free-standing monolayer that repeats only in its plane, with no symmetry and no vibrations. r²SCAN+rVV10 made 96 rough relaxations in a cell of 36 sites at one k-point, from different sites, remade bonds, random moves and net spins, and from the lowest neutral shapes among 120 relaxations in a learned potential. The search had no starts from the learned potential PET-MAD. In 3,051 other cases its starts gave a neutral form over 0.1 eV (4% of a typical gap) below the other first starts' in 1.0%, and such a form of another defect in 2.4%. That test covered only neutral states. r²SCAN+rVV10 relaxed the lowest few at each charge in the main cell of 108 sites at Γ, and HSE06, which has no dispersion here, relaxed the lowest few of those, and each charge's shape at the next. r²SCAN+rVV10 also tried HSE06's lowest. rev-vdW-DF2 relaxed only r²SCAN+rVV10's lowest, or failing that HSE06's. Each of these three functionals has its own lattice, which is held. Forces were brought under 0.025 eV/Å. The charges from −2 to +2 were tried. The screened hybrid is a single point on HSE06's structure. It is r²SCAN with a share of exact exchange that follows the sheet's calculated screening, from 10% at short range to 100% at long range. Spin–orbit coupling is only in the values that name it, which are single points with any moment along the normal. Each listed charge's lowest state in the main cell was tested by our DFT code's search for lower electronic states. A charged cell is corrected to a lone defect by our own form of the dielectric-slab correction (after Komsa and others, Phys. Rev. X 4, 031044), with r²SCAN+rVV10's static polarisabilities and the far atoms' potentials.", "lab_check_and_known_error": "This kind missed its lab check for levels, sites and ionisation energies, and passed it for the type of doping. The levels were measured by tunnelling in Mo and W dichalcogenides on substrates, while these sheets are free, and are themselves uncertain by 0.1 to 0.35 eV. With spin–orbit shifts added, HSE06's one-electron levels missed 21 measured depths by 0.30 eV on average (14% of the gap, against a mark of 10%), mostly by being shallower, and ordered 87% of clearly different pairs rightly. Its charge transition levels missed 12 by 0.29 eV (15%), the screened hybrid's by 0.27 (14%), and both ordered only 55% rightly. HSE06 had the measured type of doping in 24 of 26 cases, and the site, shape or spin in 10 of 14, some of them measured on thicker crystals, and two hosts' ionisation energies missed by 3% on average. Before doubtful measurements were set aside those were 25 of 29, 10 of 15 and, for three hosts, 6%. No formation energy was checked against a measurement. In r²SCAN+rVV10, and mostly in Mo and W dichalcogenides, a cell about twice as large moved formation energies and levels by 0.02 eV on average (under 1% of the mean energy or gap), though a shallow carrier's can move by 0.2. In that functional VASP repeated 49 formation energies to 0.02 eV on average (0.7% of their mean size), and 99 levels to under 0.01 eV (0.3% of the gap). In 59 cases from across this kind, a search with three times the starts found an HSE06 state that was over 0.1 eV lower (4% of a typical gap) at 10 of 195 charges, by up to 0.85 eV, though at none in a Mo or W dichalcogenide.", "definitions": "A defect counts as named while its guests stay near their sites and no other atom leaves its own by most of a bond. Other defects of the same atoms, such as swaps, weren't searched in full. Charge transition levels are thermodynamic, between the lowest shapes and spins found at each charge, and include the weakly screened energy of charging a sheet in vacuum. Of the band gaps, only the screened hybrid's and G₀W₀'s have that energy too, so a level just beyond another method's edge (a negative depth) can be inside a free sheet's gap. The screened hybrid's depths can be a few tenths of an eV too large, as its gap is mostly wider than G₀W₀'s and lacks spin–orbit coupling. A substrate or a dielectric would narrow the gap, and make donors and acceptors shallower. A carrier spreads over the cell if its mean weight on the outer half of the atoms is over 60% of that on all. A charge that is only such a carrier isn't counted, and a method that doesn't hold a charge has no value for its levels. A defect that is positive at mid-gap acts as a donor, and one that is negative as an acceptor, while a neutral one may still be a deep trap. There two charges are given where a level lies within 0.1 eV, and a neutral defect's spread carrier counts as given up. The screening length is 2π times the in-plane polarisability. One-electron levels are Kohn–Sham eigenvalues above that method's valence band, aligned by the far atoms with no charge correction. They're among the ten bands on either side of the last filled one, less those that spread over the cell. Without spin or spin–orbit coupling each holds two electrons. HSE06's solid reservoirs have r²SCAN+rVV10's cells, which are scaled to its own minimum unless they hold layers, chains or molecules. In a limit that is rich in one of the host's elements, the monolayer sets the other's, and no further compound is considered. A method in which the monolayer is unstable against its elements has no such limits. Heights count from the bent sheet, and nearest atoms are in Å from the defect's middle, with z along the normal. Moments are Hirshfeld's. A small v is a vacancy.", "notes": ["HSE06 suits metals poorly, so its formation energies that rest on metallic Ru are less sure, though the levels don't rest on that. In HSE06, r²SCAN+rVV10 and rev-vdW-DF2 that metal has a cohesion of about 5.3, 6.7 and 7.2 eV an atom.", "Ru_ad(0) has another spin within 0.05 eV in HSE06, so its spin is undecided.", "In HSE06 the level to the charge -2 lies well inside the conduction band, and isn't listed.", "In HSE06 the charge +2 is stable over less than 0.15 eV, which is within the method's error."], "host_values": {"lattice_constants_Å": {"HSE06": [3.823], "r²SCAN+rVV10": [3.815], "rev-vdW-DF2": [3.848]}, "bonds_in_HSE06_Å": {"Sn–Se": [2.7]}, "band_gap_eV": {"HSE06": 1.52, "screened hybrid": 2.36, "r²SCAN+rVV10": 1.1, "rev-vdW-DF2": 0.71, "r²SCAN+rVV10 with spin–orbit coupling": 1.08, "G₀W₀ from r²SCAN, on HSE06's structure": 2.19}, "valence_band_from_the_vacuum_eV": {"HSE06": -6.58, "screened hybrid": -7.05, "r²SCAN+rVV10": -6.34, "rev-vdW-DF2": -6.17, "r²SCAN+rVV10 with spin–orbit coupling": -6.29}, "static_screening_length_in_r²SCAN+rVV10_Å": 57.8, "carriers_trapped_by_the_perfect_sheet": {"about": "In the same cells and methods, the sheet with no defect was searched for a pair of holes or of electrons that traps itself, from joined atoms and broken bonds, and in HSE06 for a single carrier, from a few distortions. A positive depth means that they are lower trapped than in the band, and a negative one that the state is metastable. No barrier to trapping was calculated, and none of this was checked against a measurement.", "states": [{"carriers": "two holes", "structure_in_HSE06": "Of the host's atoms, these have drawn together: Se–Se from 3.82 to 2.39 Å. Of the host's atoms, these have drawn apart: Se–Sn from 2.70 to 3.85 Å (×2). The sheet bends by 0.2 Å across the cell.", "transition": "(+2/0)", "above_the_valence_band_eV": {"HSE06": -0.08, "screened hybrid": 0.24, "r²SCAN+rVV10": -0.44}}]}, "formation_energy_eV_per_formula_unit": {"HSE06": -1.22, "r²SCAN+rVV10": -1.11, "rev-vdW-DF2": -0.81}}, "formation_energy_when_neutral_eV": {"caution": "Some of these results are doubtful; see the notes after them.", "from hcp Ru": {"HSE06": 1.03, "r²SCAN+rVV10": 1.39, "rev-vdW-DF2": 0.96}, "notes_on_the_results": {"caution": ["The defect overlaps its images, so this value depends on the cell's size. In r²SCAN+rVV10 it moves by +0.17 eV from Γ to the zone's boundary. At the charge 0 the adatom has sunk in and pushed the atom under it towards the other face, nearly as a split interstitial, so this isn't a plain adatom's value."]}}, "energy_released_as_the_free_neutral_atom_joins_the_sheet_eV": {"HSE06": 4.25, "r²SCAN+rVV10": 5.28, "rev-vdW-DF2": 6.2}, "charge_with_the_Fermi_level_at_mid_gap": {"HSE06": "+1 or 0", "screened hybrid": "+1 or 0", "r²SCAN+rVV10": "+1 or 0", "rev-vdW-DF2": "+1 or 0"}, "charges_stable_within_the_gap": {"HSE06": [2, 1, 0], "screened hybrid": [2, 1, 0, -1]}, "charge_transition_levels": [{"transition": "(+2/+1)", "caution": "Some of these results are doubtful; see the notes after them.", "from_the_vacuum_eV": {"HSE06": -6.44, "screened hybrid": -6.5, "r²SCAN+rVV10": -6.4, "rev-vdW-DF2": -6.41, "r²SCAN+rVV10 with spin–orbit coupling": -6.39}, "above_the_valence_band_eV": {"HSE06": 0.14, "screened hybrid": 0.54, "r²SCAN+rVV10": -0.07, "rev-vdW-DF2": -0.24, "r²SCAN+rVV10 with spin–orbit coupling": -0.1}, "below_the_conduction_band_eV": {"HSE06": 1.39, "screened hybrid": 1.82, "r²SCAN+rVV10": 1.17, "rev-vdW-DF2": 0.95, "r²SCAN+rVV10 with spin–orbit coupling": 1.17}, "notes_on_the_results": {"caution": ["At the charges +2 and +1 the adatom has sunk in and pushed the atom under it towards the other face, nearly as a split interstitial, so this isn't a plain adatom's value."]}}, {"transition": "(+1/0)", "caution": "Some of these results are doubtful; see the notes after them.", "from_the_vacuum_eV": {"HSE06": -5.74, "screened hybrid": -5.79, "r²SCAN+rVV10": -5.81, "rev-vdW-DF2": -5.91, "r²SCAN+rVV10 with spin–orbit coupling": -5.8}, "above_the_valence_band_eV": {"HSE06": 0.84, "screened hybrid": 1.25, "r²SCAN+rVV10": 0.53, "rev-vdW-DF2": 0.27, "r²SCAN+rVV10 with spin–orbit coupling": 0.5}, "below_the_conduction_band_eV": {"HSE06": 0.68, "screened hybrid": 1.11, "r²SCAN+rVV10": 0.58, "rev-vdW-DF2": 0.45, "r²SCAN+rVV10 with spin–orbit coupling": 0.58}, "notes_on_the_results": {"caution": ["At the charges +1 and 0 the adatom has sunk in and pushed the atom under it towards the other face, nearly as a split interstitial, so this isn't a plain adatom's value."]}}, {"transition": "(0/-1)", "caution": "Some of these results are doubtful; see the notes after them.", "from_the_vacuum_eV": {"HSE06": -4.89, "screened hybrid": -4.92}, "above_the_valence_band_eV": {"HSE06": 1.69, "screened hybrid": 2.12}, "below_the_conduction_band_eV": {"HSE06": -0.17, "screened hybrid": 0.24}, "notes_on_the_results": {"caution": ["The defect overlaps its images, so this value depends on the cell's size. At the charges 0 and -1 the adatom has sunk in and pushed the atom under it towards the other face, nearly as a split interstitial, so this isn't a plain adatom's value."]}}], "agreement_of_the_methods": "HSE06, r²SCAN+rVV10 and rev-vdW-DF2 agree on the sign of the formation energy from the elements, and span 0.43 eV, or 31% of the largest. HSE06, screened hybrid, r²SCAN+rVV10 and rev-vdW-DF2 agree on its charge at mid-gap, though a level lies close to there. From the vacuum, the 4 functionals' (+2/+1) levels span 0.10 eV, or 7% of HSE06's gap. From the vacuum, the 4 functionals' (+1/0) levels span 0.17 eV, or 11% of HSE06's gap. From the vacuum, the 2 functionals' (0/-1) levels span 0.03 eV, or 2% of HSE06's gap.", "states": [{"charge": 2, "method": "HSE06", "net_spin_μB": 0, "structure": "One Ru lies 0.25 Å beyond the sheet's outer plane of atoms, in line with a site of Sn along the normal, with 3 Se at 2.32 Å and 1 Sn at 2.49 Å. Of the host's atoms, these have drawn apart: Se–Sn from 2.70 to 3.43 Å (×3).", "Bader_charges_e": ["Ru +0.21"], "one_electron_levels_in_the_gap_eV": {"HSE06": ["1.27 (×2): empty, 62% on Se, 25% on Sn, 13% on Ru"], "r²SCAN+rVV10 with spin–orbit coupling": ["0.04 (×2): filled", "0.83 (×4): empty"]}, "charge_correction_eV": 2.22, "nearest_atoms": ["Ru 0.00 0.00 1.69", "Se 2.00 -1.16 1.74", "Se -2.00 -1.16 1.74", "Se 0.00 2.32 1.74", "Sn 0.00 0.00 -0.79"], "next_states_found": [{"higher_by_eV": {"HSE06": 0.33}, "net_spin_μB": 2, "structure": "One Ru lies 0.26 Å beyond the sheet's outer plane of atoms, in line with a site of Sn along the normal, with 3 Se at 2.33 (×2) and 2.37 Å and 1 Sn at 2.53 Å. Of the host's atoms, these have drawn apart: Se–Sn from 2.70 to 3.37 Å, Se–Sn from 2.70 to 3.44 Å and Se–Sn from 2.70 to 3.45 Å."}]}, {"charge": 1, "method": "HSE06", "net_spin_μB": 1, "structure": "One Ru lies 0.26 Å beyond the sheet's outer plane of atoms, in line with a site of Sn along the normal, with 3 Se at 2.37 Å and 1 Sn at 2.48 Å. Of the host's atoms, these have drawn apart: Se–Sn from 2.70 to 3.32 Å and Se–Sn from 2.70 to 3.43 Å (×2).", "largest_moments_μB": ["Ru 0.57", "Se 0.06", "Se 0.06"], "Bader_charges_e": ["Ru +0.20"], "one_electron_levels_in_the_gap_eV": {"HSE06": ["0.51: up, filled, 66% on Se, 22% on Ru, 12% on Sn", "0.03: down, filled, 62% on Se, 31% on Ru, 7% on Sn", "0.16: down, filled, 59% on Se, 33% on Ru, 8% on Sn", "1.31: down, empty, 62% on Se, 27% on Sn, 11% on Ru"], "r²SCAN+rVV10 with spin–orbit coupling": ["0.01: filled", "0.10 (×2): filled", "0.20: filled", "0.57: filled", "0.84: empty", "0.95 (×2): empty"]}, "charge_correction_eV": 0.57, "nearest_atoms": ["Ru 0.00 0.00 1.73", "Se 2.04 -1.18 1.71", "Se -1.92 -1.40 1.69", "Se 0.25 2.36 1.69", "Sn 0.11 -0.06 -0.74", "Se -1.94 1.12 -1.75", "Sn -1.81 3.29 -0.04", "Sn -3.76 -0.08 -0.04"], "next_states_found": [{"higher_by_eV": {"HSE06": 0.26}, "net_spin_μB": 3, "structure": "One Ru lies 0.31 Å beyond the sheet's outer plane of atoms, in line with a site of Sn along the normal, with 3 Se at 2.38 and 2.43 (×2) Å and 1 Sn at 2.54 Å. Of the host's atoms, these have drawn apart: Se–Sn from 2.70 to 3.34 Å and Se–Sn from 2.70 to 3.44 Å (×2)."}]}, {"charge": 0, "method": "HSE06", "net_spin_μB": 0, "structure": "One Ru lies 0.17 Å beyond the sheet's outer plane of atoms, in line with a site of Sn along the normal, with 3 Se at 2.34 and 2.36 (×2) Å and 1 Sn at 2.47 Å. Of the host's atoms, these have drawn apart: Se–Sn from 2.70 to 3.30 Å and Se–Sn from 2.70 to 3.49 Å (×2). The sheet bends by 0.1 Å across the cell.", "Bader_charges_e": ["Ru +0.13"], "one_electron_levels_in_the_gap_eV": {"HSE06": ["0.09: filled, 53% on Se, 40% on Ru, 7% on Sn", "0.24: filled, 54% on Se, 38% on Ru, 8% on Sn", "0.79: filled, 59% on Se, 24% on Ru, 17% on Sn"], "r²SCAN+rVV10 with spin–orbit coupling": ["0.14 (×2): filled", "0.27 (×2): filled", "0.67 (×2): filled"]}, "nearest_atoms": ["Ru 0.00 0.00 1.63", "Se 2.02 -1.17 1.67", "Se 0.38 2.33 1.67", "Se -1.83 -1.50 1.67", "Sn 0.15 -0.09 -0.83", "Sn -3.65 -0.13 0.00", "Sn -1.71 3.22 0.00", "Se -1.90 1.09 -1.80", "Se -3.61 2.08 1.57"], "next_states_found": [{"higher_by_eV": {"HSE06": 0.03}, "net_spin_μB": 2, "structure": "One Ru lies 0.31 Å beyond the sheet's outer plane of atoms, in line with a site of Sn along the normal, with 3 Se at 2.41 Å and 1 Sn at 2.47 Å. Of the host's atoms, these have drawn apart: Se–Sn from 2.70 to 3.36 Å (×3)."}]}, {"charge": -1, "method": "HSE06", "net_spin_μB": 1, "structure": "One Ru lies 0.25 Å beyond the sheet's outer plane of atoms, in line with a site of Sn along the normal, with 3 Se at 2.38 Å and 1 Sn at 2.47 Å. Of the host's atoms, these have drawn apart: Se–Sn from 2.70 to 3.37 Å, Se–Sn from 2.70 to 3.39 Å and Se–Sn from 2.70 to 3.41 Å.", "largest_moments_μB": ["Ru 0.96", "Se 0.05", "Se 0.05"], "Bader_charges_e": ["Ru +0.13"], "one_electron_levels_in_the_gap_eV": {"HSE06": ["0.06 (×2): up, filled, 60% on Se, 32% on Ru, 7% on Sn", "0.84: up, filled, 59% on Se, 25% on Ru, 16% on Sn", "0.91: up, filled, 58% on Se, 26% on Ru, 15% on Sn", "0.33 (×2): down, filled, 48% on Se, 44% on Ru, 8% on Sn", "1.27: down, filled, 64% on Se, 29% on Sn, 7% on Ru"]}, "charge_correction_eV": 0.5, "nearest_atoms": ["Ru 0.00 0.00 1.74", "Se 2.04 -1.22 1.68", "Se -2.02 -1.25 1.68", "Se 0.04 2.39 1.69", "Sn 0.01 -0.02 -0.73"]}], "lowest_neutral_shapes_of_the_search": [{"method": "r²SCAN+rVV10, roughly, in the small cell", "above_the_lowest_eV": 0.0, "net_spin_μB": 0, "structure": "One Ru lies 0.17 Å beyond the sheet's outer plane of atoms, in line with a site of Sn along the normal, with 3 Se at 2.34 Å and 1 Sn at 2.48 Å. Of the host's atoms, these have drawn apart: Se–Sn from 2.71 to 3.36 Å and Se–Sn from 2.71 to 3.50 Å (×2)."}, {"method": "r²SCAN+rVV10, roughly, in the small cell", "above_the_lowest_eV": 0.55, "net_spin_μB": 0, "structure": "One Se lies 0.33 Å outwards and 1.18 Å sideways from a site of Se, with 2 Sn at 2.65 and 2.67 Å and 1 Ru at 2.75 Å. From it, that site's other neighbours are 1 Sn at 4.12 Å. One Ru lies 0.15 Å beyond the sheet's outer plane of atoms, in a hollow, with 4 Se at 2.41 (×2), 2.44 and 2.75 Å and 1 Sn at 2.48 Å. Of the host's atoms, these have drawn apart: Se–Sn from 2.71 to 3.25 Å, Se–Sn from 2.71 to 3.53 Å and Se–Sn from 2.71 to 3.55 Å."}, {"method": "r²SCAN+rVV10, roughly, in the small cell", "above_the_lowest_eV": 1.83, "net_spin_μB": 2, "structure": "One Ru lies 1.37 Å beyond the sheet's outer plane of atoms, in line with a site of Se on the sheet's far side along the normal, with 3 Se at 2.34 Å."}], "run_times": ["r²SCAN+rVV10 single point in our DFT code (36 atoms): 18 s on 4 vCPUs (AMD EPYC).", "r²SCAN+rVV10 rough relaxations of the search, up to eight in turn, in our DFT code, 16 runs (37 atoms): 69 to 3,746 s each on 4 vCPUs (AMD EPYC 9755).", "relaxations with a learned potential, and not DFT (37 atoms): 9 s on one shared H100.", "r²SCAN+rVV10 single point in our DFT code, 6 runs (108 to 109 atoms): 45 to 224 s each on 16 vCPUs (AMD EPYC, AMD EPYC 9755).", "r²SCAN+rVV10 relaxation in our DFT code, 12 runs (109 atoms): 173 to 549 s each on 16 vCPUs (AMD EPYC 9755).", "HSE06 single point in our DFT code (108 atoms): 14 s on one H200.", "HSE06 relaxation in our DFT code, 13 runs (109 atoms): 14 to 31 s each on one H100.", "HSE06 search for a lower electronic state in our DFT code, 6 runs (109 atoms): 40 to 97 s each on one H100.", "r²SCAN+rVV10 search for a lower electronic state in our DFT code, 4 runs (109 atoms): 604 to 986 s each on 16 vCPUs (AMD EPYC 9755).", "screened hybrid single point in our DFT code (108 atoms): 36 s on one H200.", "screened hybrid single point with a search for a lower electronic state in our DFT code, 5 runs (109 atoms): 61 to 180 s each on one H100.", "rev-vdW-DF2 single point in our DFT code (108 atoms): 47 s on 16 vCPUs (AMD EPYC).", "rev-vdW-DF2 relaxation with a search for a lower electronic state in our DFT code, 5 runs (109 atoms): 213 to 580 s each on 16 vCPUs (AMD EPYC 9755).", "r²SCAN+rVV10 spin–orbit single point in our DFT code (108 atoms): 14 s on one H200.", "r²SCAN+rVV10 spin–orbit single point with a search for a lower electronic state in our DFT code, 4 runs (109 atoms): 20 to 39 s each on one H100."]}